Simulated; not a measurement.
{"formula": "Y2GaAl2", "space_group": "C2/m", "property": "plasma frequency and Fermi velocity", "method": {"name": "r²SCAN", "program": "The DFT code and BoltzTraP2 26.3.1", "known_error": "In our tests on 28 metals, its plasma frequencies missed the measured ones by 13% in the median and were mostly too high, most of all in the magnets Fe and FeSn, at 1.7 and 2.6 times the measured."}, "notes": ["BoltzTraP2 interpolated the bands from 1876 irreducible k-points. The sums over the Fermi surface are at 300 K, without spin–orbit coupling. The plasma frequency is Drude's, unscreened. All electrons are taken to have one mean free path λ, which isn't calculated. Correlations that make electrons heavier are left out.", "These are the figures of the magnetic order that is given, and can change much with that order."], "caution": "The crystal's structure or ground state is in some doubt; see the notes after the results.", "values": {"plasma_frequency_eV": 2.61, "rms_fermi_velocity_1e5_m_per_s": 3.41, "resistivity_times_mean_free_path_1e-16_ohm_m2": 26.7, "lowest_plasma_frequency_eV": 2.19, "highest_plasma_frequency_eV": 3.14, "resistivity_times_mean_free_path_along_best_axis_1e-16_ohm_m2": 18.7, "resistivity_times_mean_free_path_along_worst_axis_1e-16_ohm_m2": 37.6, "spin_polarisation_of_current_percent": 12}, "structure": {"cell": {"a": 10.758, "b": 4.388, "c": 10.592, "beta": 116.98}, "sites": [["Y", "4i", 0.005, 0, 0.3266], ["Y", "4i", 0.184, 0, 0.1026], ["Ga", "4i", 0.2819, 0, 0.6634], ["Al", "4i", 0.3564, 0, 0.4383], ["Al", "4i", 0.4772, 0, 0.1134]], "relaxed_in": "r²SCAN", "starting_structure": "a calculated one from the Alexandria database"}, "ground_state": {"method": "r²SCAN", "program": "dft", "energy_above_hull_meV_per_atom": 73, "magnetic_order": "ferromagnetic", "kind_of_order_is_decided_in_this_method": false}, "notes_on_the_results": {"notes": ["The plasma frequency is 3.14 eV at 7° from c, 2.41 at 7° from the normal to the bc plane and 2.19 along b, with a root mean square of 2.61.", "The resistivity times λ is 18.7 × 10⁻¹⁶ Ω m² at 7° from c, 31.1 at 7° from the normal to the bc plane and 37.6 along b, with a harmonic mean of 26.7.", "The mean plasma frequency is 1.96 eV for the majority spin and 1.73 eV for the minority spin, which add in squares. In these sums the two spins have 0.21 and 0.30 states per eV and atom, with root-mean-square velocities of 3.99 and 2.94 × 10⁵ m/s. With one relaxation time, the current's spin polarisation is 12%, in favour of the majority spin.", "The remaining notes are on the crystal's structure and ground state.", "The magnetic order is undecided, since the lowest states are too close to rank with confidence. DFT often gives a metal weak moments that the real one lacks, so this one's may not be real."]}, "run_times": {"this_property": ["r²SCAN single point with band energies, 8 runs (10 atoms, 512 k-points, spin-polarised): from 33 s (bands at 128 k-points) to 73 s (bands at 938 k-points) on 16 vCPUs, summing to 5.8 min.", "BoltzTraP2, band interpolation and Boltzmann transport, 4 runs (10 atoms): from 4 s (13 bands, 128 irreducible k-points) to 19 s (13 bands, 1,876 irreducible k-points) on 4 vCPUs (AMD EPYC), summing to 33 s.", "Together these used 96 vCPU-minutes."]}}